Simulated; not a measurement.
{"formula": "CaFeSi2O6", "space_group": "C2/c", "property": "magnetic ground state among collinear orders", "method": {"name": "r²SCAN+U (U = 2.5 eV on Fe)", "program": "dft", "known_error": "On oxides and halides with a U in our tests, it told rightly whether a magnet has a net moment or is an antiferromagnet in 158 of 184, missed measured ordered moments by 0.3 μB on average, and gave an order to 10 of 11 that really have none."}, "notes": ["The moments are spins alone, and a site's is that within a sphere whose radius is about 0.4 of its atom's shortest bond.", "A label such as O1 counts that element's sites, in the structure's order.", "In our tests on oxides, the gap in r²SCAN with a U missed measured ones by 0.5 eV on average, and was about as often too wide as too narrow."], "caution": "Some of these results are doubtful; see the notes after them.", "structure": {"cell": {"a": 9.85, "b": 9.031, "c": 5.256, "beta": 104.67}, "sites": [["Ca", "4e", 0, 0.1999, 0.25], ["Fe", "4e", 0, 0.5911, 0.25], ["Si", "8f", 0.2118, 0.0927, 0.7658], ["O", "8f", 0.1199, 0.4085, 0.1545], ["O", "8f", 0.1359, 0.2461, 0.6751], ["O", "8f", 0.15, 0.0199, 0.0061]], "relaxed_in": "r²SCAN+U (U = 2.5 eV on Fe)", "starting_structure": "a measured one from the Crystallography Open Database"}, "values": {"magnetic_order": "antiferromagnetic", "kind_of_order_is_decided_in_this_method": true, "net_moment_μB_per_formula_unit": 0.0, "site_moments_μB": {"Fe": [3.48, -3.48], "O1": [0.05, -0.05]}, "list_of_orders": [{"order": "the ground state's order (spins opposed in none of the Fe–Fe pairs at 3.10 Å, all at 5.73 Å and all at 6.68 Å)", "energy_meV_per_magnetic_atom": -1.8}, {"order": "spins opposed in none of the Fe–Fe pairs at 3.10 Å, half at 5.73 Å and half at 6.68 Å", "energy_meV_per_magnetic_atom": -0.8}, {"order": "parallel spins", "energy_meV_per_magnetic_atom": 0}, {"order": "spins opposed in half of the Fe–Fe pairs at 3.10 Å, all at 5.73 Å and half at 6.68 Å", "energy_meV_per_magnetic_atom": 2.9}, {"order": "spins opposed in all of the Fe–Fe pairs at 3.10 Å, all at 5.73 Å and none at 6.68 Å", "energy_meV_per_magnetic_atom": 7.2}]}, "measured": ["The measured magnetic order is antiferromagnetic, at low temperature (quoted by Haselton et al., Geochimica et Cosmochimica Acta, 1987).", "A real order can be non-collinear, or repeat over a longer distance than any of the few arrangements that are calculated."], "ground_state": {"method": "r²SCAN+U", "program": "dft", "energy_above_hull_meV_per_atom": 0}, "notes_on_the_results": {"notes": ["By their coarse meshes of k-points, the list's energies can be several meV off.", "Spins are parallel out to 5.26 Å, and opposed in all of the Fe–Fe pairs at 5.73 Å and in all at 6.68 Å. The spins form alternating (100) layers, 4.8 Å apart.", "This is the lowest state found from 11 collinear starts. The list's distances and energies, per Fe, are from rougher runs with fewer k-points, on the structure relaxed from parallel spins. With the full k-points, and relaxed only where that promised a gain, this state lies 1.7 meV per Fe below parallel spins. The list leaves out further states, from +3.1 up.", "The electrons with a U may settle in several states, and this is the lowest that a search found in this cell. A run that starts from free atoms' orbitals, with high parallel spins, ends instead in another insulating state. Before DFT's relaxation, which may have begun from a structure that a learned potential had relaxed, that lies 71 meV per atom above the lowest state that a search of the orbitals finds."]}}